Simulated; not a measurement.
{"formula": "LaPtSn2", "space_group": "Immm", "property": "relaxed structure and formation energy", "method": {"name": "r²SCAN", "program": "our DFT code", "known_error": "On alloys and other crystals with few anions or none in our tests, it missed measured formation enthalpies by 0.05 eV per atom and volumes by 1.5% on average. Its competing phases and elements may have used any of our builds. Put on one zero, their energies agreed within 0.13 meV per atom in nine of ten, but about one magnetic run in fifty ended in another state."}, "notes": ["A learned potential took the relaxation's first steps, and DFT finished it. No distortion of lower symmetry was looked for, except any that an order of spins or orbitals brings, so the crystal may be unstable against one.", "The values with spin–orbit coupling rest on a further run, with no atom moved. All the others leave it out. In our tests on six compounds, our DFT code and VASP differed by 0.01 eV per atom on average in the coupling's effect on the formation energy.", "The hull is built from a list of measured and predicted phases of these elements, in the same method. Most of those were relaxed by a learned potential and then loosely by DFT, which in a few left the potential's cell as it was.", "In our tests the cohesive energies of 22 transition metals missed by 0.4 eV per atom on average, and a compound carries its elements' errors in proportion.", "The states at the Fermi level are averaged over about 0.1 eV.", "A label such as La1 counts that element's sites, in the structure's order.", "The formation energy is relative to double hcp La, fcc Pt and grey Sn.", "r²SCAN puts grey tin, the reference for Sn, about 0.1 eV per atom too far below white tin, the metal (against the real difference in Mehl et al., arXiv:2010.07168). So a metal's formation energy can be about 0.1 eV too high for each Sn atom, as our fit to measured intermetallics also finds, with a wide scatter. That changes its energy above the hull only where elemental Sn is a competing phase."], "values": {"formation_energy_eV_per_atom": -0.95, "energy_above_hull_meV_per_atom": 0, "cohesive_energy_eV_per_atom": 4.98, "band_gap_eV": 0.0, "states_at_fermi_level_per_eV_per_atom": 0.38, "unenhanced_sommerfeld_coefficient_mJ_per_K2_per_mol_of_atoms": 0.89, "density_g_per_cm3": 9.51, "volume_Å3_per_atom": 24.94, "magnetic_order": "none", "formation_energy_with_spin_orbit_eV_per_atom": -0.939, "band_gap_with_spin_orbit_eV": 0.0, "states_at_fermi_level_with_spin_orbit_per_eV_per_atom": 0.36, "dimensions_of_bonding": 3, "is_polar": false, "nearest_neighbours_Å": {"Pt–Sn": 2.66, "La–Sn": 3.26, "La–Pt": 3.48}, "neighbours": {"La1": "4 Pt at 3.56 Å and 10 Sn (4 at 3.56, 2 at 3.66 and 4 at 3.70 Å)", "La2": "8 Sn (2 at 3.26, 2 at 3.27 and 4 at 3.29 Å) and 6 Pt (4 at 3.48 and 2 at 3.54 Å) [1 more Sn at 3.84 Å]", "Pt": "5 Sn at 2.66 to 2.85 Å and 5 La (2 at 3.48, 1 at 3.54 and 2 at 3.56 Å)", "Sn1": "2 Pt at 2.70 Å, 5 Sn (1 at 2.85 and 4 at 3.49 Å) and 4 La at 3.70 Å [1 more La at 3.84 Å]", "Sn2": "2 Pt at 2.69 Å, 1 Sn at 2.77 Å and 6 La (2 at 3.26 and 4 at 3.56 Å)", "Sn3": "3 Pt (2 at 2.66 and 1 at 2.85 Å), 5 Sn (1 at 3.00, 2 at 3.48 and 2 at 3.49 Å) and 4 La (1 at 3.27, 2 at 3.29 and 1 at 3.66 Å)"}, "lowest_mixture_of_other_formulas": [{"formula": "La3Pt4Sn6", "space_group": "P2_1/m", "share_of_atoms": 0.65, "formation_energy_eV_per_atom": -0.992, "structure_is_by_analogy": true}, {"formula": "La2PtSn4", "space_group": "Pnma", "share_of_atoms": 0.35, "formation_energy_eV_per_atom": -0.857, "structure_is_by_analogy": true}], "energy_above_that_mixture_meV_per_atom": -6}, "structure": {"cell": {"a": 4.705, "b": 9.524, "c": 17.806}, "sites": [["La", "4g", 0, 0.2395, 0], ["La", "4i", 0, 0, 0.2045], ["Pt", "8l", 0, 0.2517, 0.3504], ["Sn", "4i", 0, 0, 0.4199], ["Sn", "4j", 0.5, 0, 0.0779], ["Sn", "8l", 0, 0.3427, 0.1979]], "relaxed_in": "r²SCAN", "before_relaxation": {"source": "a calculated one from the Alexandria database", "space_group": "Immm", "cell": {"a": 4.721, "b": 9.581, "c": 17.84}, "sites": [["La", "4g", 0, 0.2388, 0], ["La", "4i", 0, 0, 0.2046], ["Pt", "8l", 0, 0.2532, 0.3508], ["Sn", "4i", 0, 0, 0.4194], ["Sn", "4j", 0.5, 0, 0.0778], ["Sn", "8l", 0, 0.3432, 0.1973]]}}, "notes_on_the_results": {"notes": ["Another structure of this formula, one built by analogy in space group Cmcm, lies 12 meV per atom above the crystal.", "The relaxed crystal is itself among the listed phases, one from Alexandria.", "No lower state came from starting with parallel or opposed spins."]}, "run_times": {"relaxation_and_ground_state": ["The learned potential PET-MAD, first guess at the structure, which DFT may not use (16 atoms): 17 s on 4 vCPUs (AMD EPYC).", "Our DFT code, r²SCAN single point, 3 runs (16 atoms): from 17 s (96 k-points, light settings) to 24 s (24 k-points, spin-polarised) on 4 vCPUs (AMD EPYC), summing to 59 s.", "Our DFT code, r²SCAN single point, 9 runs: from 12 s (16 atoms, 80 k-points, spin-polarised, light settings) to 32 s (32 atoms, 48 k-points, spin-polarised, light settings) on 16 vCPUs (AMD EPYC), summing to 3.1 min.", "Our DFT code, r²SCAN relaxation (16 atoms, 120 k-points, 6 steps): 23 s on 16 vCPUs (AMD EPYC).", "Our DFT code, r²SCAN single point with band energies (16 atoms, 135 k-points, bands at 100 k-points): 22 s on 16 vCPUs (AMD EPYC).", "Our DFT code, r²SCAN single point with density of states (16 atoms, 48 k-points, 384-point k-mesh for the density of states): 15 s on 16 vCPUs (AMD EPYC).", "Our DFT code, r²SCAN+SOC single point with density of states (16 atoms, 48 k-points, 384-point k-mesh for the density of states): 60 s on 16 vCPUs (AMD EPYC).", "Together these used 86 vCPU-minutes."]}}